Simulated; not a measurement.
{"formula": "NaSe2", "space_group": "I-42d", "property": "Bader charges", "method": {"name": "r²SCAN+rVV10, with Bader's analysis of the density", "program": "our DFT code", "known_error": "In our tests on over 100 crystals, our DFT code's and VASP's mean charges of an element differed by 0.01 e in the median, and by about 0.3 e at most, in perchlorates, where our DFT code's match a calculation with all the electrons."}, "notes": ["Sites are numbered by element in the order of the structure's list, and are given only where an element's atoms differ by 0.05 e or more.", "A Bader charge is not an oxidation state: in a salt it's usually smaller, and in an alloy it also counts how the atoms share the space.", "Our own script averages the atoms' charges, and gives any maximum of the density on a bond between two like atoms of a non-metal or metalloid to those atoms.", "The remaining notes are on the crystal's structure and ground state.", "The gap in r²SCAN+rVV10 is typically 20 to 30% too narrow, by our tests."], "structure": {"cell": {"a": 10.165, "c": 11.973}, "sites": [["Na", "8c", 0, 0, 0.193], ["Na", "8d", 0.2513, 0.25, 0.125], ["Se", "16e", 0.0186, 0.2292, 0.9551], ["Se", "16e", 0.1204, 0.64, 0.6572]], "relaxed_in": "r²SCAN+rVV10", "starting_structure": "a measured one from the Crystallography Open Database"}, "values": {"mean_charges_e": {"Na": 0.86, "Se": -0.43}, "charges_of_unlike_sites_e": {"Se1": -0.66, "Se2": -0.2}, "mean_basin_volumes_Å3": {"Na": 10.0, "Se": 33.7}}, "ground_state": {"method": "r²SCAN+rVV10", "program": "our DFT code", "energy_above_hull_meV_per_atom": 1, "magnetic_order": "none"}, "run_times": {"this_property": ["Our DFT code, r²SCAN+rVV10 single point with Bader charges (24 atoms, 4×4×4 k-mesh): 26 s on 16 vCPUs (AMD EPYC)."]}}